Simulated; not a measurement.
{"formula": "Sr3AlO4F", "space_group": "I4/mcm", "property": "dielectric response", "method": {"name": "r²SCAN perturbation theory, at 0 K", "program": "dft", "known_error": "In our tests against measurements, in r²SCAN, electronic permittivities of main-group and closed-shell compounds were typically 4% too high (65 crystals), and static ones under 20 were 4% off (85, mostly measured at room temperature)."}, "notes": ["The indices and the reflectance, at normal incidence, hold well below the gap and above the vibrations, and the polarisability is by Clausius and Mossotti's relation. A single permittivity is a mean over directions, and the single index and the reflectance follow from the mean electronic permittivity. The principal indices are listed lowest first, and the birefringence is their spread.", "Tensors have x along a and y in the plane of a and b, and a Born tensor is that of the atom at its site's listed position, with a row for each direction of the field. An element's sites are numbered in the structure's order.", "The listed frequencies are harmonic, at Γ and transverse, with each degenerate set given once. Stability away from Γ wasn't calculated.", "The remaining notes are on the crystal's structure and ground state.", "The gap in r²SCAN is typically 20 to 30% too narrow, by our tests."], "structure": {"cell": {"a": 6.754, "c": 11.158}, "sites": [["Sr", "4a", 0, 0, 0.25], ["Sr", "8h", 0.1678, 0.6678, 0], ["Al", "4b", 0, 0.5, 0.25], ["O", "16l", 0.1426, 0.6426, 0.3517], ["F", "4c", 0, 0, 0]], "relaxed_in": "r²SCAN", "starting_structure": "a calculated one from the Materials Project"}, "values": {"static_permittivity": 17.1, "electronic_permittivity": 3.19, "ionic_permittivity": 13.9, "refractive_index": 1.79, "principal_refractive_indices": [1.783, 1.79, 1.79], "birefringence": 0.007, "reflectance_below_the_gap": 0.08, "electronic_polarisability_Å3_per_formula_unit": 12.8, "static_permittivity_tensor": [[17.8, 0, 0], [0, 17.8, 0], [0, 0, 15.8]], "electronic_permittivity_tensor": [[3.2, 0, 0], [0, 3.2, 0], [0, 0, 3.18]], "born_charges_e": [{"site": "Sr1", "mean": 2.47, "tensor": [[2.58, 0, 0], [0, 2.58, 0], [0, 0, 2.25]]}, {"site": "Sr2", "mean": 2.45, "tensor": [[2.42, 0.25, 0], [0.25, 2.42, 0], [0, 0, 2.51]]}, {"site": "Al", "mean": 2.42, "tensor": [[2.27, 0, 0], [0, 2.27, 0], [0, 0, 2.73]]}, {"site": "O", "mean": -2.11, "tensor": [[-2.06, -0.18, -0.19], [-0.18, -2.06, -0.19], [-0.17, -0.17, -2.2]]}, {"site": "F", "mean": -1.36, "tensor": [[-1.45, -0.02, 0], [0.02, -1.45, 0], [0, 0, -1.18]]}], "infrared_active_frequencies_cm-1": [88, 106, 177, 185, 193, 199, 226, 300, 313, 431, 450, 708, 747], "permittivity_that_each_adds": [4.3, 2.2, 0.24, 3.6, 0.0, 0.81, 1.8, 0.11, 0.15, 0.2, 0.04, 0.3, 0.19], "other_optical_frequencies_cm-1": [75, 76, 121, 127, 130, 135, 145, 155, 171, 182, 199, 245, 246, 247, 291, 313, 349, 421, 434, 494, 694, 696, 699, 747], "highest_polar_longitudinal_frequency_cm-1": 824}, "ground_state": {"method": "r²SCAN", "program": "dft", "energy_above_hull_meV_per_atom": 0, "magnetic_order": "none"}, "notes_on_the_results": {"notes": ["Of the 13.9 that the ions add to the mean permittivity, 4.30 comes from the vibration at 88 cm⁻¹ (kinetic energy 87% Sr and 11% O), 3.60 from that at 185 cm⁻¹ (45% Sr and 43% O) and 2.20 from that at 106 cm⁻¹ (61% Sr and 32% F). The polar vibrations' mean frequency, weighted by what each adds and taken over inverse squares, is 123 cm⁻¹.", "The lowest optical vibration's kinetic energy is 84% Sr and 16% O, and the highest one's 53% O and 46% Al.", "The structure's symmetry forbids piezoelectricity."]}, "run_times": {"this_property": ["r²SCAN DFPT Γ-point phonons, permittivity and Born charges with their ground state (18 atoms, 32 k-points, 64-point k-mesh for the field's response in a reduced basis): 2.0 min on 16 vCPUs (AMD EPYC)."]}}